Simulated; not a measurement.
{"property": "adsorption energy", "adsorbate": "SiMe3(NC4H8)", "adsorbate_name": "trimethyl(pyrrolidino)silane", "adsorbate_formula": "C7H17NSi", "surface": "bare W(110)", "series": ["Adsorption of trimethylsilyl compounds, Me3SiX, on bare W(110), changing the group X", "Adsorption of SiMe3(NC4H8) on the close-packed faces of bare metals, changing the metal", "Adsorption of SiMe3(NC4H8) on the metals, nitrides and oxides that meet in selective deposition, changing the surface"], "definition": "The energy of the slab with one adsorbate, less those of the relaxed clean slab and the free adsorbate, so that a negative one means binding. It has no zero-point, thermal or spin–orbit term.", "method": "Plane-wave PAW DFT, with a dipole correction and Gaussian smearing of 0.2 eV, extrapolated to none. r²SCAN+rVV10 relaxed the slabs at a cutoff of 570 eV with a Γ-centred 3×3 mesh. rev-vdW-DF2 and vdW-DF2 each relaxed the lowest structure and its references again, with no search of its own (so a looser form may be lower in it) and with the slab scaled to its own lattice, at 510 eV (570 for vdW-DF2). The free adsorbate is in a box, at Γ with 0.01 eV of smearing, relaxed from a conformer that the learned potential OrbMol chose. The DFT code's cutoffs are the middle of a smooth edge, and its single points have its search for lower electronic states. The slab's runs have no spin.", "slab": "The slab was cut from the bulk crystal, with 4 atomic layers. The lowest 2 are held at the bulk's places. Its cell has 64 W, and one adsorbate on one side, which is 0.88 per nm².", "search": "The learned potential PET-MAD with D3 and another learned potential proposed poses from 240 starts and 48 further moves. DFT took a few steps in 10 trials, and went on to relax 5. The search was for the whole molecule, and didn't look for its reactions, whose products may lie much lower. Starts were put in contact, so a barrier may lie between the gas and a structure here.", "known_errors": "Against 16 measured energies of NH₃ and small organic molecules on Cu, Ag, Au and Pt, r²SCAN+rVV10 failed our check. It missed them by 0.22 eV on average (31% of their mean), always binding too strongly, and changes between like cases by 0.22 eV (42%). The other methods' errors in the energies were 11% in rev-vdW-DF2, 34% in vdW-DF2 and 55% in RPBE (4 cases). None of those adsorbates had Si. Against the RPA on its own structures, on Cu, Ru, Mo and TiN, r²SCAN+rVV10 bound molecules more strongly by 0.42 eV on average (44%, in 38 cases), and atoms and radicals by 0.45 eV (12%, in 17). rev-vdW-DF2 did so by 21% and 13%. In 70 random cases, two searches that were at least as thorough as this one differed by over 0.05 eV in five (by up to 1.2 eV, or about 50%), and in a sixth only one of them found a minimum with the molecule whole. So a lower structure is missed in a few per cent or more. In 25 cases, 1.3 to 2 times the area moved the energy by 0.02 eV on average (1%), and 0.19 at most. On ten metallic faces two more held layers moved CO's and O's energies by 0.06 eV on average (2%), and by 0.13 at most.", "notes": ["Relaxed again without the slab, the molecule ended 0.01 eV below its first form in r²SCAN+rVV10, and the energies count from that lower one, which needn't be the lower in the other functionals."], "adsorption_energy_eV": {"r²SCAN+rVV10": -1.39, "rev-vdW-DF2": -1.16, "vdW-DF2": -0.7}, "agreement": "The 3 functionals agree on the sign. They span 0.69 eV, or 50% of r²SCAN+rVV10's value.", "log10_of_the_desorption_rate_per_s": {"about": "Only an estimate, which takes the binding energy for the barrier. Its prefactor of 1e16 per second is assumed, and could be off by two or three powers of ten. Each 0.1 eV of error in the energy is about another, and r²SCAN+rVV10 mostly binds too strongly, so the true rate is probably higher, and may lie outside the range. A reaction may come first.", "150 °C": {"r²SCAN+rVV10": -1, "range_over_the_functionals": [-1, 8]}, "300 °C": {"r²SCAN+rVV10": 4, "range_over_the_functionals": [4, 10]}}, "in_r²SCAN+rVV10": {"geometry": {"about": "A bond here is a distance within 0.4 Å of the sum of two covalent radii, or 0.3 Å with H.", "binding": "Its N is bonded to 1 W of the surface.", "bonds_to_the_surface": {"adsorbate N (which had bonds to 2 C and 1 Si) to surface W": {"ang": [2.48], "bond_index_ICOBI": [0.3]}}, "height_of_its_lowest_N_over_the_outermost_W_ang": 2.61, "its_most_changed_bonds_free_and_adsorbed_ang": {"Si–N": [[1.724, 1.822]], "C–N": [[1.465, 1.513], [1.47, 1.509]], "C–C": [[1.525, 1.511], [1.53, 1.52], [1.527, 1.523]]}, "angles_free_and_adsorbed_deg": {"at its bonded N": [[110.1, 122.0, 123.6], [104.9, 106.4, 109.2]]}, "largest_move_in_the_slab_but_for_H_ang": {"W": 0.15}, "shortest_distance_to_its_periodic_images_ang": 4.7}, "parts_of_the_energy_eV": {"straining_the_slab": 0.15, "straining_the_adsorbate": 0.44, "between_its_periodic_images_without_the_slab": -0.01, "joining_the_two_in_those_shapes": -1.97}, "rVV10's_term_within_the_whole_eV": -0.86, "bader_charges_e": {"net_on_the_adsorbate's_atoms": -0.09, "at_its_closest_bonds_before_and_after": {"adsorbate N (which had bonds to 2 C and 1 Si)": [-1.51, -1.41], "surface W": [-0.06, 0.18]}}, "dipole_of_the_free_adsorbate_debye": 0.63, "work_function_clean_and_covered_eV": [4.99, 3.4], "d_band_centre_of_the_clean_site_from_the_fermi_level_eV": {"W": 0.0}, "other_relaxed_structures": [{"binding": "Its N is bonded to 1 W of the surface; 2 of its H are each bonded to 1 W of the surface.", "closest_bonds": ["adsorbate N (which had bonds to 2 C and 1 Si) to surface W, 2.50 Å", "adsorbate H (which had bonds to 1 C) to surface W, 2.15 Å"], "energy_from_the_same_zero_eV": -1.38}, {"binding": "Its N is bonded to 1 W of the surface; 1 of its H is bonded to 1 W of the surface.", "closest_bonds": ["adsorbate N (which had bonds to 2 C and 1 Si) to surface W, 2.48 Å", "adsorbate H (which had bonds to 1 C) to surface W, 2.10 Å"], "energy_from_the_same_zero_eV": -1.36}, {"binding": "Its N is bonded to 1 W of the surface; 2 of its H are each bonded to 1 W of the surface.", "closest_bonds": ["adsorbate N (which had bonds to 2 C and 1 Si) to surface W, 2.48 Å", "adsorbate H (which had bonds to 1 C) to surface W, 2.19 Å"], "energy_from_the_same_zero_eV": -1.35}, {"binding": "2 of its H are each bonded to 1 W of the surface.", "closest_bonds": ["adsorbate H (which had bonds to 1 C) to surface W, 2.18 Å", "adsorbate H (which had bonds to 1 C) to surface W, 2.23 Å"], "energy_from_the_same_zero_eV": -1.11}], "structure": {"about": "In Å, from the slab's nearest atom, with z along the outward normal.", "cell_ang": [[10.951, 0.0, 0.0], [-3.65, 10.325, 0.0], [0.0, 0.0, 31.0]], "adsorbate": ["Si -3.81 -0.71 3.60", "C -3.35 -0.49 5.41", "H -3.35 0.55 5.76", "H -4.10 -1.02 6.00", "H -2.38 -0.93 5.66", "C -5.53 -0.04 3.36", "H -5.59 1.05 3.39", "H -6.00 -0.38 2.43", "H -6.16 -0.43 4.16", "C -3.72 -2.54 3.29", "H -4.01 -3.06 4.21", "H -4.44 -2.88 2.52", "H -2.74 -2.90 3.00", "C -0.70 1.07 3.91", "C -1.44 2.27 3.32", "C -2.81 1.71 3.02", "N -2.62 0.26 2.62", "C -1.21 -0.08 3.06", "H 0.38 1.16 3.84", "H -0.97 0.94 4.96", "H -1.48 3.14 3.96", "H -0.92 2.59 2.39", "H -3.44 1.78 3.91", "H -3.35 2.27 2.24", "H -0.56 -0.19 2.17", "H -1.18 -1.06 3.54"], "nearest_atoms_of_the_slab": ["W 0.00 0.00 0.00", "W -3.66 2.60 -0.01", "W -0.91 2.60 -0.01", "W -2.75 0.00 0.16", "W -5.50 -0.01 0.01", "W -4.58 -2.59 0.01", "W -1.83 -2.59 -0.02", "W -8.23 0.00 0.00", "W -3.66 -5.17 0.00", "W -7.32 -2.59 0.01", "W 0.90 -2.59 0.01", "W -1.83 5.17 0.01", "W 1.83 2.58 0.01", "W -6.40 2.58 0.00", "W -4.57 5.17 0.01"]}}, "as_the_other_functionals_relaxed_it": {"rev-vdW-DF2": {"lattice_longer_by_percent": 0.3, "bond_from_its_N_to_W_ang": 2.52}, "vdW-DF2": {"lattice_longer_by_percent": 2.7, "binding": "Its H is near enough to the surface's W for a long or partial bond.", "distance_from_its_H_to_W_ang": 2.61}}, "orbital_levels_from_the_vacuum_eV": {"about": "An empty level within 1.2 eV of the vacuum is left out.", "r²SCAN+rVV10": {"free_adsorbate": {"highest_filled": -4.74}}}, "runs_below": "They are those on the slab with its adsorbate, and any that ran out of memory. The references' had like inputs, and are left out with their warnings. The first steps were stopped after six on purpose, which the DFT code can call a failure.", "run_times": ["run in the DFT code that needed more memory, 3 runs: 47 to 158 s each on 8 vCPUs (AMD EPYC).", "relaxations with a learned potential, and not DFT (90 atoms): 59 s on one shared H100.", "search for poses with the learned potential PET-MAD-S 1.6.0 and D3 (90 atoms): 1,100 s on 16 vCPUs (AMD EPYC).", "r²SCAN+rVV10 first steps from several poses in the DFT code, 3 runs (90 atoms): 1,243 to 3,214 s each on 8 vCPUs (AMD EPYC, Intel Xeon).", "r²SCAN+rVV10 relaxation, 5 runs (90 atoms): 312 to 1,780 s each on 8 vCPUs (AMD EPYC, Intel Xeon).", "r²SCAN+rVV10 single point, 5 runs (90 atoms): 276 to 513 s each on 16 vCPUs (AMD EPYC).", "rev-vdW-DF2 relaxation (90 atoms): 1,433 s on 8 vCPUs (AMD EPYC).", "rev-vdW-DF2 single point (90 atoms): 95 s on 16 vCPUs (AMD EPYC).", "vdW-DF2 relaxation (90 atoms): 745 s on 16 vCPUs (AMD EPYC).", "vdW-DF2 single point (90 atoms): 129 s on 16 vCPUs (AMD EPYC)."]}